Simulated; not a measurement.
{"formula": "PtGe2", "space_group": "Pnnm", "property": "optical response and colour of a metal", "method": {"name": "r²SCAN", "program": "dft", "known_error": "In our tests on 21 metals, its reflectance near 633 nm missed the measured one by 4 percentage points in the median, but by 19 to 28 in copper, TiN and AuAl₂, and in an earlier test by 38 in VN."}, "notes": ["The spectrum is that of independent particles, without local fields or spin–orbit coupling. The free electrons' damping isn't calculated, but taken as 0.1 eV. The transitions between bands are smeared by 0.1 eV, and their lifetimes, which would smooth peaks and dips, are left out.", "A reflectance is a flat surface's at normal incidence, and the colour is that of its mirror reflection in daylight. They and ε are means over polarisations. The film is free-standing and has that mean ε, and the sunlight is AM1.5G. The sphere is far smaller than the wavelength, and a value for a range is a mean over photon energy. The dip is the lowest clear local minimum from 390 to 750 nm, and its place is only rough.", "The lowest plasmon is taken as the first energy at which ε₁ rises through zero with an ε₂ under 2, or under 5 if that zero is sharp. The strongest peak of energy loss can lie far higher. Over 8 eV ε₁ often grazes zero, so the plasmon can be many eV wide, and another zero could have counted. Its energy hasn't been tested against measurement."], "caution": "The crystal's structure or ground state is in some doubt; see the notes after the results.", "structure": {"cell": {"a": 5.768, "b": 6.227, "c": 2.958}, "sites": [["Pt", "2a", 0, 0, 0], ["Ge", "4g", 0.1679, 0.3731, 0]], "relaxed_in": "r²SCAN", "starting_structure": "a measured one from the Crystallography Open Database"}, "values": {"unscreened_plasma_energy_of_free_electrons_eV": 4.34, "least_unscreened_plasma_energy_over_polarisations_eV": 3.83, "polarisation_of_plasmon_and_onset": "along b", "lowest_plasmon_eV": 17.27, "interband_onset_eV": null, "reflectance_percent": {"450 nm": 49, "550 nm": 43, "633 nm": 41, "650 nm": 40}, "permittivity_at_633_nm": {"ε1": 11, "ε2": 12}, "dip_in_reflectance": {"wavelength_nm": 700, "reflectance_percent": 40}, "interband_ε2": {"0.5 eV": 32, "0.75 eV": 27, "1 eV": 28, "1.25 eV": 15, "1.5 eV": 11, "2 eV": 12, "3 eV": 23, "5 eV": 10}, "colour_CIELAB": {"L*": 72, "a*": 0, "b*": -6, "C*": 6}, "sunlight_absorbed_by_an_opaque_piece_percent": 50, "daylight_through_a_10_nm_film_percent": 28, "width_of_hyperbolic_range_eV": 0.12, "absorption_of_a_small_sphere_in_water_um2_per_um3": {"400 to 700 nm": 8.0, "700 to 1350 nm": 6.8}, "mean_interband_ε2_from_800_to_2500_nm": 22}, "ground_state": {"method": "r²SCAN", "program": "dft", "energy_above_hull_meV_per_atom": 16, "magnetic_order": "none"}, "notes_on_the_results": {"notes": ["The DFT code found the electrons' ground state again for the spectrum, with its own PAW datasets, at the structure that an earlier build had relaxed. The spectrum's ε₁ includes, at each photon energy, the part from the empty bands above those that are summed, and from the atoms' cores where their datasets allow that.", "The free electrons' plasma energy is 4.34 eV (3.9 along a, 5.2 along b and 3.8 along c). The plasmon is given for light polarised along b, where the crystal conducts best. That polarisation's ε₁ first rises through zero at 1.62 eV, but with an ε₂ of 12 that is too damped to count as a plasmon. The lowest zero that is sharp, or has little loss, is the plasmon at 17.27 eV.", "Up to 8 eV, the mean ε₂ of the transitions between bands has a local peak of 25 at 3.4 eV. For light polarised along b, the ε₂ of the transitions between bands is already over 1 at 0.3 eV, the lowest energy that is looked at, so no onset is given. A clear window, in which it stays under 1 just above the plasmon, is looked for only where the plasmon lies under 5 eV.", "At 633 nm, by axis, ε is 18 + 15i along a, 6.5 + 14i along b and 9.4 + 8.4i along c. Depending on the polarisation, it reflects 46% along a, 43% along b and 34% along c, a contrast of 11 points by the unrounded values.", "Between 0.5 and 5 eV, a small sphere of it in water absorbs with its most prominent peak at 1.54 eV, where its cross-section for each volume is 10 μm² per μm³ and ε is −3.1 + 12i for the polarisation that absorbs most. By 5 eV that cross-section has risen further, to 55. The sphere's plasmon needs ε₁ near −3.5 and a small ε₂.", "From 1.22 eV to 1.34 eV the crystal is hyperbolic: ε₁ is negative for one polarisation and positive for another, and in both larger in size than ε₂. The loss matters least at 1.28 eV, where ε is 14 + 9.6i along a, −21 + 19i along b and −4.8 + 17i along c. Its lower end is set by the negative ε₁, where ε is −26 + 27i along b. Its upper end is set by the negative ε₁, where ε is −14 + 15i along b.", "ε₁ only grazes zero at the plasmon of 17.27 eV, so a small change in ε₁ would remove that crossing. At energies just above the plasmon it stays under 0.02, and it turns negative again at 17.50 eV. Its widest positive stretch after that is from 18.41 eV to the spectrum's end, at 24.00 eV.", "The remaining notes are on the crystal's structure and ground state.", "Learned potentials relaxed some other structures of this formula and put them higher, and DFT didn't calculate them, so one may still be lower."]}, "run_times": {"this_property": ["r²SCAN single point with independent-particle optics (6 atoms, 550 k-points, 44 empty bands, k·p interpolation between 275 of the k-points): 88 s on 16 vCPUs (Intel Xeon)."]}}